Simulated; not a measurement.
{"formula": "Sc5Bi2Sb2", "space_group": "Cmce", "property": "relaxed structure and formation energy", "method": {"name": "r²SCAN", "program": "our DFT code", "known_error": "On compounds other than oxides and halides in our tests, it missed measured formation enthalpies by 0.06 eV per atom and volumes by 1.6% on average. Its competing phases and elements may have used any of our builds. Put on one zero, their energies agreed within 0.13 meV per atom in nine of ten, but about one magnetic run in fifty ended in another state."}, "notes": ["A learned potential took the relaxation's first steps, and DFT finished it. No distortion of lower symmetry was looked for, except any that an order of spins or orbitals brings, so the crystal may be unstable against one.", "The values with spin–orbit coupling rest on a further run, with no atom moved and the spins started along c. All the others leave it out. In our tests on six compounds, our DFT code and VASP differed by 0.01 eV per atom on average in the coupling's effect on the formation energy.", "The hull is built from a list of measured and predicted phases of these elements, in the same method. Most of those were relaxed by a learned potential and then loosely by DFT, which in a few left the potential's cell as it was.", "In our tests the cohesive energies of 22 transition metals missed by 0.4 eV per atom on average, and a compound carries its elements' errors in proportion.", "Without spin–orbit coupling, which lowers free atoms of Tl, Pb, Bi and Po, the cohesive energy is too high.", "The states at the Fermi level are averaged over about 0.1 eV.", "A label such as Sc1 counts that element's sites, in the structure's order.", "Our list of phases has no other structure of this formula, so none was compared.", "r²SCAN can give a metal moments that are too large, or that the real one lacks, and can choose the wrong order."], "structure": {"cell": {"a": 14.582, "b": 7.836, "c": 7.825}, "sites": [["Sc", "4a", 0, 0, 0], ["Sc", "16g", 0.1314, 0.1532, 0.3419], ["Bi", "8d", 0.2023, 0, 0], ["Sb", "8f", 0, 0.1477, 0.6448]], "relaxed_in": "r²SCAN", "before_relaxation": {"source": "a calculated one from the Alexandria database", "space_group": "Cmce", "cell": {"a": 14.684, "b": 7.808, "c": 7.818}, "sites": [["Sc", "4a", 0, 0, 0], ["Sc", "16g", 0.1307, 0.1548, 0.342], ["Bi", "8d", 0.2028, 0, 0], ["Sb", "8f", 0, 0.1463, 0.6448]]}}, "values": {"formation_energy_eV_per_atom": -0.899, "energy_above_hull_meV_per_atom": 37, "cohesive_energy_eV_per_atom": 4.21, "band_gap_eV": 0.0, "states_at_fermi_level_per_eV_per_atom": 0.44, "unenhanced_sommerfeld_coefficient_mJ_per_K2_per_mol_of_atoms": 1.03, "density_g_per_cm3": 6.58, "volume_Å3_per_atom": 24.84, "magnetic_order": "ferromagnetic", "kind_of_order_is_decided_in_this_method": true, "net_moment_μB_per_formula_unit": 2.78, "formation_energy_with_spin_orbit_eV_per_atom": -0.883, "band_gap_with_spin_orbit_eV": 0.0, "states_at_fermi_level_with_spin_orbit_per_eV_per_atom": 0.43, "dimensions_of_bonding": 3, "is_polar": false, "nearest_neighbours_Å": {"Sc–Sb": 2.91, "Sc–Bi": 2.95}, "neighbours": {"Sc1": "2 Bi at 2.95 Å, 4 Sb (2 at 2.98 and 2 at 3.01 Å) and 8 Sc (4 at 3.50 and 4 at 3.55 Å)", "Sc2": "3 Sb (1 at 2.91, 1 at 3.04 and 1 at 3.05 Å), 3 Bi (1 at 2.98, 1 at 3.11 and 1 at 3.16 Å) and 5 Sc at 3.45 to 3.83 Å", "Bi": "7 Sc at 2.95 to 3.16 Å", "Sb": "8 Sc at 2.91 to 3.05 Å and 1 Sb at 3.24 Å"}, "lowest_mixture_of_other_formulas": [{"formula": "Sc5Sb3", "space_group": "Pnma", "share_of_atoms": 0.444, "formation_energy_eV_per_atom": -0.973, "structure_is_from": "the Materials Project"}, {"formula": "ScBi", "space_group": "P6_3/mmc", "share_of_atoms": 0.333, "formation_energy_eV_per_atom": -0.85, "structure_is_from": "our own calculations"}, {"formula": "Sc2BiSb", "space_group": "P6_3/mmc", "share_of_atoms": 0.222, "formation_energy_eV_per_atom": -0.99, "structure_is_by_analogy": true}], "energy_above_that_mixture_meV_per_atom": 37}, "notes_on_the_results": {"notes": ["The formation energy is relative to hcp Sc (ferromagnetic in r²SCAN, unlike the real metal; the moments lower that metal by about 40 meV per Sc atom), rhombohedral Bi and rhombohedral Sb."]}, "run_times": {"relaxation_and_ground_state": ["The learned potential PET-MAD, first guess at the structure, which DFT may not use (18 atoms): 13 s on 4 vCPUs (AMD EPYC).", "Our DFT code, r²SCAN single point, 2 runs (18 atoms): 11 s (90 k-points, light settings) and 30 s (3×3×3 k-mesh, spin-polarised) on 4 vCPUs (AMD EPYC).", "Our DFT code, r²SCAN single point, 15 runs (spin-polarised): from 14 s (18 atoms, 96 k-points, light settings) to 3.9 min (36 atoms, 120 k-points) on 16 vCPUs (AMD EPYC), summing to 11 min.", "Our DFT code, r²SCAN relaxation, 2 runs (spin-polarised, 5 steps): 30 s (18 atoms, 90 k-points) and 99 s (36 atoms, 48 k-points) on 16 vCPUs (AMD EPYC).", "Our DFT code, r²SCAN single point, 2 runs (18 atoms, 90 k-points, spin-polarised, light settings): 74 s to 2.4 min each on 16 vCPUs.", "Our DFT code, r²SCAN single point with band energies (18 atoms, 240 k-points, bands at 95 k-points, spin-polarised): 68 s on 16 vCPUs (AMD EPYC).", "Our DFT code, r²SCAN single point with density of states (18 atoms, 48 k-points, 384-point k-mesh for the density of states, spin-polarised): 29 s on 16 vCPUs (AMD EPYC).", "Our DFT code, r²SCAN+SOC single point with density of states (18 atoms, 48 k-points, 384-point k-mesh for the density of states): 93 s on 16 vCPUs (AMD EPYC).", "Together these used 5.3 vCPU-hours."]}}